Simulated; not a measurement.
{"formula": "Ag7PbP3S12", "space_group": "P2_1/c", "property": "relaxed structure and ground state", "method": {"name": "rev-vdW-DF2", "program": "VASP 6.6.1", "in_general": "The crystal is relaxed with density functional theory in VASP, a plane-wave PAW code, using rev-vdW-DF2, a nonlocal van der Waals functional, with spin. DFT starts from a learned potential's guess (PET-MAD or PET-OMat) where that lies near the starting structure, and from the starting structure too where the guess goes far. A few collinear magnetic orders are tried wherever a moment survives, and the relaxation keeps the starting symmetry unless such an order lowers it. All this is at 0 K, for perfectly ordered crystals, without zero-point energy, spin–orbit coupling or a Hubbard U. VASP gives the energies, forces and stresses, and our own optimiser moves the atoms and the cell, with the stress corrected for the finite cutoff.", "caveats": ["Spin–orbit coupling, which is left out, may narrow this gap. In our tests on 186 insulators with lead, pooled over methods from PBE and r²SCAN to hybrids and G₀W₀, it took 0.3 eV off the gap in the median, and up to 1.4."]}, "values": {"volume_Å3_per_atom": 21.46, "density_g_per_cm3": 4.84, "formation_energy_eV_per_atom": -0.233, "band_gap_eV": 1.58, "least_direct_gap_eV": 1.58, "magnetic_order": "none"}, "structure": {"cell": {"a": 10.832, "b": 9.804, "c": 21.253, "beta": 118.98}, "sites": [["Ag", "4e", 0.0193, 0.1095, 0.4262], ["Ag", "4e", 0.0383, 0.607, 0.5631], ["Ag", "4e", 0.3256, 0.1154, 0.244], ["Ag", "4e", 0.3325, 0.7078, 0.0824], ["Ag", "4e", 0.3541, 0.647, 0.915], ["Ag", "4e", 0.3784, 0.5144, 0.5298], ["Ag", "4e", 0.3872, 0.0993, 0.7575], ["Pb", "4e", 0.0652, 0.5277, 0.2823], ["P", "4e", 0.0259, 0.7464, 0.4155], ["P", "4e", 0.3119, 0.7443, 0.73], ["P", "4e", 0.3346, 0.247, 0.4059], ["S", "4e", 0.0872, 0.2455, 0.6956], ["S", "4e", 0.1151, 0.2506, 0.046], ["S", "4e", 0.1182, 0.2346, 0.3507], ["S", "4e", 0.1377, 0.5605, 0.4336], ["S", "4e", 0.1768, 0.6009, 0.9591], ["S", "4e", 0.1937, 0.7094, 0.7812], ["S", "4e", 0.2419, 0.5811, 0.1657], ["S", "4e", 0.2853, 0.5842, 0.6586], ["S", "4e", 0.3808, 0.0642, 0.8729], ["S", "4e", 0.4046, 0.2498, 0.0149], ["S", "4e", 0.4294, 0.0904, 0.3786], ["S", "4e", 0.4796, 0.2453, 0.1936]], "relaxed_in": "rev-vdW-DF2", "starting_structure": "a measured one from the Crystallography Open Database", "before_relaxation": {"space_group": "P2_1/c", "cell": {"a": 10.74, "b": 9.899, "c": 21.078, "beta": 118.68}, "sites": [["Ag", "4e", 0.0198, 0.1054, 0.4298], ["Ag", "4e", 0.0321, 0.6089, 0.5712], ["Ag", "4e", 0.3215, 0.1099, 0.2414], ["Ag", "4e", 0.3365, 0.6953, 0.0858], ["Ag", "4e", 0.3581, 0.6426, 0.9187], ["Ag", "4e", 0.3824, 0.5097, 0.5307], ["Ag", "4e", 0.3886, 0.1053, 0.7566], ["Pb", "4e", 0.0662, 0.5434, 0.2809], ["P", "4e", 0.0272, 0.7434, 0.417], ["P", "4e", 0.3133, 0.7493, 0.732], ["P", "4e", 0.3305, 0.2486, 0.4052], ["S", "4e", 0.0863, 0.2434, 0.6935], ["S", "4e", 0.1126, 0.2418, 0.0444], ["S", "4e", 0.115, 0.2376, 0.3516], ["S", "4e", 0.1424, 0.567, 0.4332], ["S", "4e", 0.173, 0.6031, 0.9599], ["S", "4e", 0.1973, 0.7095, 0.7837], ["S", "4e", 0.2389, 0.5788, 0.1696], ["S", "4e", 0.286, 0.5947, 0.66], ["S", "4e", 0.3788, 0.0693, 0.8726], ["S", "4e", 0.4021, 0.2494, 0.0137], ["S", "4e", 0.4211, 0.092, 0.3771], ["S", "4e", 0.4795, 0.2376, 0.1927]]}}, "measured": ["The calculation began from the structure of COD 4344998 (Fan et al., Inorganic Chemistry, 2017, doi:10.1021/acs.inorgchem.6b02667)."], "notes_on_the_results": {"notes": ["Relaxed Ag₇PbP₃S₁₂: space group P2_1/c, 92 atoms in the primitive cell, 21.46 Å³ per atom, 4.84 g/cm³", "Neighbours: Ag1 and Ag3 have 4 S at 2.53 to 2.70 Å and 1 Ag at 2.86 to 2.88 Å [AgS₄, with angles of 90 to 125°]. Ag2 has 3 S (1 at 2.46, 1 at 2.53 and 1 at 2.54 Å) and 2 Ag at 2.88 and 3.18 Å [AgS₃, flat, with angles of 103, 117 and 141°]. Ag4 has 4 S at 2.56 to 2.80 Å and 1 Ag at 3.08 Å [AgS₄, with angles of 74, 102, 125 and 133°]. Ag5 has 4 S at 2.51 to 2.70 Å [AgS₄, with angles of 91 to 127°]. Ag6 has 3 S (1 at 2.45, 1 at 2.47 and 1 at 2.64 Å) and 1 Ag at 3.08 Å [AgS₃, flat, with angles of 99, 102 and 158°]. Ag7 has 5 S (3 at 2.51 to 2.55 and 2 at 3.11 to 3.19 Å) and 1 Ag at 2.86 Å [1 more S at 3.62 Å]. Pb has 8 S at 2.93 to 3.38 Å [1 more S at 3.83 Å]. P1, P2 and P3 have 4 S at 2.05 to 2.12 Å. S1 has 1 P at 2.07 Å, 2 Ag at 2.65 and 3.19 Å and 2 Pb at 2.94 and 3.32 Å. S2, S10 and S12 have 1 P at 2.05 to 2.06 Å and 2 Ag at 2.51 to 2.70 Å. S3 has 1 P at 2.06 Å, 1 Ag at 2.62 Å (P–S–Ag 112°) and 2 Pb at 3.14 and 3.26 Å. S4 and S9 have 1 P at 2.12 Å, 2 Ag at 2.45 to 2.54 Å and 1 Pb at 2.93 to 3.13 Å. S5, S7 and S11 have 1 P at 2.07 to 2.09 Å and 3 Ag at 2.53 to 2.70 Å. S6 has 1 P at 2.07 Å, 1 Ag at 2.59 Å (P–S–Ag 111°) and 2 Pb at 2.93 and 3.38 Å. S8 has 1 P at 2.10 Å and 4 Ag at 2.46 to 3.11 Å. The shortest Ag–P distance is 3.28 Å, Pb–P 3.74 Å and Ag–Pb 3.97 Å.", "DFT ends in this structure both from the starting structure and from a learned potential's guess.", "Formation energy: −0.233 eV per atom, from fcc Ag (space group Fm-3m), fcc Pb (space group Fm-3m), black P (space group Cmce; measured enthalpies usually start from red P or else from white P, which lies higher) and orthorhombic S₈ (space group Fddd).", "Magnetism: no moments survive from a start with parallel spins.", "Band gap (rev-vdW-DF2): 1.58 eV, direct, at the zone-boundary point k = (0.5, 0, 0). Spin–orbit coupling, which is left out, may narrow this gap. In our tests on 186 insulators with lead, pooled over methods from PBE and r²SCAN to hybrids and G₀W₀, it took 0.3 eV off the gap in the median, and up to 1.4. Here k is in the reciprocal axes of the conventional cell."]}, "run_times": {"this_calculation": ["The learned potential PET-MAD, first guess at the structure, which DFT may not use (92 atoms): 18 s on 4 vCPUs (Intel Xeon).", "VASP, rev-vdW-DF2 single point, 3 runs (92 atoms): from 29 min (4 k-points, spin-polarised, light settings) to 40 min (12 k-points) on 32 vCPUs (AMD EPYC), summing to 1.7 h.", "The learned potential PET-OMat, finite-difference Hessian to precondition DFT's relaxation, 2 runs (92 atoms): 29 to 30 s each on 4 vCPUs (Intel Xeon).", "VASP, rev-vdW-DF2 relaxation, 2 runs (92 atoms, 4 k-points): 2.1 h (6 steps) and 2.7 h (8 steps) on 32 vCPUs (AMD EPYC).", "VASP, rev-vdW-DF2 single point with band energies (92 atoms, 8 k-points, bands at 62 k-points): 3.2 h on 32 vCPUs (AMD EPYC).", "Together these used 310 vCPU-hours."]}}